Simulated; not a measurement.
{"step": "SiH4* + Br* → SiH3* + HBr*", "face": "Mo₃Si(110)", "about": "Part of a network of reactions for the thermal atomic layer deposition of Mo3Si on itself. The slab was cut from the crystal at rev-vdW-DF2's lattice (a = 4.891 Å), and is 6.7 Å thick, with its lowest 44% of atoms held and Si outermost. In rev-vdW-DF2 it had the lowest surface energy of 15 endings of 5 low-index faces that aren't polar, each in its smallest cell, at chemical potentials midway between those of the film's equilibria with its two neighbouring solids. In rev-vdW-DF2's tests of this slab with Cl, CO and an adatom, a finer k-mesh than the energies' moved an energy of adsorption by up to 0.008 eV (0.5%), a wider cell (where the site was the same) by 0.005 eV (0.3%), and more held layers by 0.05 eV (3.1%), where the percentages are of those energies' mean size.", "method": "Plane-wave PAW DFT in our DFT code. rev-vdW-DF2 made the structures and vibrations, from starts that learned potentials proposed, and r²SCAN+rVV10, optB88-vdW and RPBE are single points on those structures. optB88-vdW is close kin to rev-vdW-DF2, so their agreement shows little, and RPBE has no dispersion, so it binds large fragments too weakly. A star marks what is adsorbed. Each fragment is alone in its cell on a clean face, where a film that grows is crowded and rough. Energies are electronic, with no zero-point energy unless they say so. The slab is Mo48Si24, with its lowest 32 atoms held, in a cell of 1.35 nm² by 22.5 Å, with a dipole correction. Its k-mesh is 2×2 shifted for structures and 3×3 shifted for energies, which are extrapolated from a Gaussian smearing of 0.2 eV. Each energy had a search for lower electronic states. rev-vdW-DF2's also tested for a magnet, and the other methods have spin only where it found one. Wavenumbers are with the slab held still, so by the reduced mass the stretch of a bond to one of its atoms is too low, by up to about half where that atom is much the lighter. Reactants and products are each at their lowest found, and apart, from runs that aren't among those timed here. For a metal complex that any cycle doses, a whole silane, H2, O2, O3 and N2O, that is only among the forms in which it lands from the gas. Atoms count as bonded within 1.22 times the sum of their covalent radii plus 0.1 Å, and hollows of different stacking aren't told apart.", "search": "The learned potential PET-MAD began 36 scans and 80 guesses with the bonds half made, and refined the lowest, which it also tried at 24 other places. Another learned potential climbed from 32 copies of the lowest tops. DFT tried 1 of the lowest paths, and a lower one may exist. Moves between sites and conformers are taken to be faster than the step. One calculator jumped between all these structures, which is the likely cause of any warning on its trajectory's energy.", "known_errors": ["Against 15 barriers of small molecules on Ru, Rh, Ir and NiAl, derived from measurements (three are those of functionals that match molecular beams, one of them RPBE), the mean absolute error was 0.41 eV (46% of the mean size) in rev-vdW-DF2, 0.50 (55%) in r²SCAN+rVV10, 0.35 (39%) in optB88-vdW and 0.16 (18%) in RPBE. On average rev-vdW-DF2 put the 7 from the gas 0.56 eV (77%) too low, the 5 splittings on the surface 0.29 eV (31%) too low and the 3 recombinations 0.28 eV (22%) too high. In rev-vdW-DF2, 29 differences between them of over 0.2 eV (0.87 on average) were 58% off, and 86% had the right sign. So rev-vdW-DF2 missed our pass mark (0.2 eV and 25%, with differences under 50% off and 85% right in sign). RPBE met it. Trends between faces are barely tested. No measured case had a halogen, a precursor or a large ligand, or was on Mo or a silicide.", "A random 162 steps were searched again on PET-MAD alone, about three times as hard and from another seed. In rev-vdW-DF2 its top was over 0.1 eV lower (about 14% of a typical barrier) in 24, and that much higher in 11. Only 10 of the lower ones were converged saddles that lead to the products, and those were at most 0.5 eV lower.", "As a test of the program alone, VASP made r²SCAN+rVV10 single points on the same structures for 1099 steps of smaller fragments without spin. Its barriers differed from our DFT code's by a mean 0.004 eV (0.6% of their mean size), and by at most 0.03."], "outcome": "The top is a saddle that was converged on DFT's forces, with a negative curvature along its mode. DFT relaxations from its two sides gave the structures before and after it. Those could stop at 0.05 eV/Å, so either may be a shelf and no true minimum.", "top_above_the_reactants_eV": {"rev-vdW-DF2": 1.42, "r²SCAN+rVV10": 1.56, "optB88-vdW": 1.4, "RPBE": 1.3, "range": "0.26 eV, 18% of their mean size (0.16 eV without RPBE)"}, "reaction_energy_eV": {"rev-vdW-DF2": 1.11, "r²SCAN+rVV10": 1.09, "optB88-vdW": 1.19, "RPBE": 1.1, "range": "0.10 eV, 9% of their mean size (0.10 eV without RPBE)", "signs": "agree"}, "rates": {"about": "By transition-state theory, at kT/h over the highest in free energy of the top and the two sides, with no tunnelling, diffusion or count of equivalent paths. Where two fragments meet, a constant is per site, and is to be multiplied by both coverages. The adsorbate's atoms vibrate harmonically on a rigid slab, with imaginary modes and those under 50 cm⁻¹ raised to that, which understates the entropy of what is loosely bound.", "°C": [200, 300, 400], "forward": {"rev-vdW-DF2_zero_point_change_to_the_top_eV": -0.1, "rev-vdW-DF2_prefactor_over_the_top_at_300_°C_per_s": "7.3e+12", "log10_rate_constant_per_s": {"rev-vdW-DF2": [-1.3, 1.2, 3.0], "r²SCAN+rVV10": [-2.7, 0.0, 2.0], "optB88-vdW": [-1.1, 1.4, 3.1], "RPBE": [0.0, 2.3, 3.9], "range": [2.7, 2.3, 1.9], "range_without_RPBE": [1.6, 1.4, 1.1]}}, "backward": {"rev-vdW-DF2_zero_point_change_to_the_top_eV": -0.04, "rev-vdW-DF2_prefactor_over_the_top_at_300_°C_per_s": "1.1e+12", "log10_rate_constant_per_s": {"rev-vdW-DF2": [9.1, 9.6, 10.0], "r²SCAN+rVV10": [7.5, 8.3, 8.8], "optB88-vdW": [10.2, 10.5, 10.7], "RPBE": [10.3, 10.6, 10.8], "range": [2.8, 2.3, 2.0], "range_without_RPBE": [2.7, 2.2, 1.9]}}}, "in_rev-vdW-DF2": {"apart": {"SiH4*": "Si to 2 Mo and 2 Si; H to 1 Mo (×2)", "Br*": "Br to 1 Mo and 1 Si", "HBr*": "Br to 1 Mo", "SiH3*": "Si to 2 Mo and 2 Si; H to 1 Mo (×2)"}, "along_the_path": {"before": {"eV_against_the_top_on_the_structures_mesh": -1.45, "parting_Si1–H4_Å": 1.71, "forming_H4–Br6_Å": 3.8, "bonded": "Si to 2 Mo and 2 Si; H to 1 Mo (×2); Br to 1 Mo and 1 Si"}, "top": {"eV_against_the_top_on_the_structures_mesh": 0.0, "parting_Si1–H4_Å": 2.14, "forming_H4–Br6_Å": 1.6, "bonded": "Si to 2 Mo and 2 Si; H to 1 Mo"}, "after": {"eV_against_the_top_on_the_structures_mesh": -0.09, "parting_Si1–H4_Å": 2.76, "forming_H4–Br6_Å": 1.48, "bonded": "Si to 2 Mo and 2 Si; H to 1 Mo"}}, "at_the_top": {"bonds_to_the_slab_Å": {"Si1–Mo(s)": [2.58, 2.76], "Si1–Si(s)": [2.77, 2.78], "H3–Mo(s)": [1.84]}, "own_bonds_Å": {"Si1–H2": 1.51, "Si1–H3": 1.69, "Si1–H5": 1.51, "H4–Br6": 1.6}, "bader_charge_e": -0.47, "bader_charges_e": {"Si1": 1.58, "H2": -0.63, "H3": -0.54, "H4": 0.06, "H5": -0.63, "Br6": -0.3}, "work_function_eV": {"clean": 4.7, "with_it": 5.11}, "d_band_centre_of_the_bonded_atoms_when_clean_eV": -0.28, "largest_move_of_a_slab_atom_Å": 0.15, "wavenumbers_cm-1": "104i 17 40 144 182 273 467 506 559 576 688 699 769 918 1212 1482 2047 2059", "structure_Å": "Si1 0.00 0.00 1.73; H2 1.16 0.34 2.63; H3 -0.51 1.58 1.39; H4 0.41 -2.10 1.77; H5 -1.17 -0.20 2.66; Br6 0.52 -3.28 2.86; Mo(s) 0.34 -1.33 -0.45; Mo(s) -0.45 1.64 -0.45; Si(s) -2.07 -0.52 -0.04; Si(s) 1.97 0.79 -0.05"}}, "run_times": ["a search for a fragment's poses with the learned potential PET-MAD (77 atoms): 244 s on 16 vCPUs (AMD EPYC).", "a search for a step's saddles with the learned potential PET-MAD (78 atoms): 3,533 s on 16 vCPUs (AMD EPYC).", "rev-vdW-DF2 search for a saddle and its ends in our DFT code, with the learned potential PET-MAD choosing the steps, 2 runs (78 atoms): 178 to 508 s each on 16 vCPUs (AMD EPYC).", "rev-vdW-DF2 relaxation of a slab in our DFT code (72 atoms): 31 s on 16 vCPUs (AMD EPYC).", "rev-vdW-DF2 single point on a slab in our DFT code, with a search for lower electronic states, 3 runs (72 to 78 atoms): 19 to 376 s each on 16 vCPUs (AMD EPYC).", "r²SCAN+rVV10 single point on a slab in our DFT code, with a search for lower electronic states, 2 runs (72 to 78 atoms): 95 to 260 s each on 16 vCPUs (AMD EPYC).", "optB88-vdW single point on a slab in our DFT code, with a search for lower electronic states, 2 runs (72 to 78 atoms): 30 to 50 s each on 16 vCPUs (AMD EPYC).", "RPBE single point on a slab in our DFT code, with a search for lower electronic states, 2 runs (72 to 78 atoms): 39 to 61 s each on 16 vCPUs (AMD EPYC).", "searches for saddles and their ends with a learned potential, and not DFT (78 atoms): 26 s on one shared H100.", "rev-vdW-DF2 force constants of an adsorbate by finite differences in our DFT code (78 atoms): 597 s on 16 vCPUs (AMD EPYC)."]}